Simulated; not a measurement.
{"formula": "Ba3SrZn2W2O12", "space_group": "R3m", "property": "point defect", "of": {"defect": "Nb on W's site", "site": ["W", "3a", 0, 0, 0.3756]}, "method": {"name": "HSE06 supercell at one k-point, with the atoms held where r²SCAN left them after a search in PBEsol, and corrected for its size", "program": "VASP 6.6.1, with our DFT code for the band gap and the permittivities, and pydefect 0.10.1 for the correction"}, "notes": ["Charges from +1 to −1 were calculated, in a supercell of 60 atoms whose images lie 9.9 Å apart. There, at one mean-value k-point, away from Γ, VASP relaxed nine defect structures with PBEsol, and then, with r²SCAN, the best at each charge that the defect held. A relaxation stops, often at its first step in the second functional, once it is predicted to gain under 4 meV more in the first or 8 meV in the second, and that gain is counted. One that runs out of steps may have up to 50 meV left. The size correction (after Kumagai and Oba) uses a static permittivity of 34 to 36 by axis. Of two sites it is on the one that is lowest at a charge of −1, by 0.01 eV in PBEsol. Its other charges were started only there, and on another site its levels may differ.", "Where Nb has a partly filled d or f shell, its levels are less sure, since its structures and spins come from semilocal functionals, and a hybrid too can misplace such a shell.", "This Nb has no valence electron left to give once the defect's charge is −1, so at +1 the further holes are on the host's atoms. Only the nearest neighbours are listed, so longer bonds may be left out.", "In such a compound of W, HSE06's gap may be too wide as well as too narrow, and the levels' depths err with it.", "The remaining notes are on the crystal's structure and ground state.", "In a wide-gap oxide of Ti, V, Nb, Ta, Mo or W, the gap in r²SCAN is typically 0 to 15% below the measured edge of absorption, by our tests."], "caution": "Some of these results are doubtful; see the notes after them.", "values": {"host_band_gap_eV": 4.48, "stable_charges": [1, -1], "transition_levels": [{"charges": "+1/-1", "above_valence_band_eV": 0.94, "below_conduction_band_eV": 3.55}]}, "structure": {"cell": {"a": 5.716, "c": 27.984}, "sites": [["Ba", "3a", 0, 0, 0], ["Ba", "3a", 0, 0, 0.2499], ["Ba", "3a", 0, 0, 0.4997], ["Sr", "3a", 0, 0, 0.7498], ["Zn", "3a", 0, 0, 0.1246], ["Zn", "3a", 0, 0, 0.6251], ["W", "3a", 0, 0, 0.3756], ["W", "3a", 0, 0, 0.8739], ["O", "9b", 0.1576, 0.8424, 0.8339], ["O", "9b", 0.1599, 0.8401, 0.3362], ["O", "9b", 0.1745, 0.8255, 0.0816], ["O", "9b", 0.1748, 0.8252, 0.5806]], "relaxed_in": "r²SCAN", "starting_structure": "a calculated one from the Materials Project"}, "ground_state": {"method": "r²SCAN", "program": "our DFT code", "energy_above_hull_meV_per_atom": 6, "magnetic_order": "none"}, "notes_on_the_results": {"notes": ["VASP then ran HSE06 on four of the defect's structures and on the perfect cell, with the atoms held. Those are the states that were stable in r²SCAN or might become so, with any other spin that lay lowest in PBEsol but that neither of the two could hold, and the hybrid hasn't tested any other charge. The valence-band top is the perfect cell's highest level, moved by r²SCAN's step from its k-point to the true top, and the gap of 4.5 eV is HSE06's by our DFT code. These values leave out spin–orbit coupling, which narrows the ground state's gap by 0.09 eV.", "As the Fermi level rises through the gap, the defect's charge goes from +1 to −1. (+1/−1) lies 0.94 eV above the valence-band top and 3.55 eV below the conduction-band bottom. It takes more than one electron at once (negative U), and there the charge 0 lies 0.16 eV higher.", "Counting from the valence-band top, the study from r²SCAN's energies, in the same gap, has (+1/−1) at 0.84 eV.", "At a charge of −1, it has 6 O at 2.01 Å, where W had 6 O at 1.92 Å. At a charge of +1, it has 6 O at 1.89 to 2.11 Å, where W had 6 O at 1.92 Å, and lies 0.3 Å off the site, and 2 O atoms have moved 0.7 to 0.8 Å off their sites, and two O have formed a bond of 1.55 Å.", "At a charge of +1, HSE06 leaves a force of 0.7 eV/Å, net of any in the perfect cell, on an atom, so that state might gain up to some tenths of an eV by relaxing."], "on_the_method": {"known_error": "Only two deep acceptors' levels were checked, which were 0.06 and 0.13 eV deeper than measured."}}, "run_times": {"this_property": ["Our DFT code, r²SCAN single point (20 atoms, 32 k-points): 15 s on 4 vCPUs (Intel Xeon).", "Our DFT code, HSE06 single point with band energies (20 atoms, 25 k-points, bands at 3 k-points): 63 s on 16 vCPUs (AMD EPYC).", "Our DFT code, r²SCAN single point with band energies (20 atoms, 108 k-points, bands at 4 k-points): 24 s on 4 vCPUs (Intel Xeon).", "Our DFT code, r²SCAN DFPT Γ-point phonons, permittivity and Born charges with their ground state (20 atoms, 32 k-points, further k-points of its own for the field's response): 41 s on 16 vCPUs (AMD EPYC).", "pydefect, finite-size charge corrections, 16 runs: 2 to 3 s each on 4 vCPUs, summing to 34 s.", "Its runs, timed or not, include those on the perfect crystal, and the semilocal search for the defect's structures."]}}